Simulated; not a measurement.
{"formula": "MoCr2MnAl2", "space_group": "P4mm", "property": "relaxed structure and formation energy", "method": {"name": "r²SCAN", "program": "dft", "known_error": "On magnetic metals in our tests, it missed measured formation enthalpies by 0.08 eV per atom and volumes by 2% on average."}, "notes": ["A learned potential took the relaxation's first steps, and DFT finished it. No distortion of lower symmetry was looked for, except any that an order of spins or orbitals brings, so the crystal may be unstable against one.", "The hull is built from a list of measured and predicted phases of these elements, in the same method. Most of those were relaxed by a learned potential and then loosely by DFT, which in a few left the potential's cell as it was.", "In our tests the cohesive energies of 22 transition metals missed by 0.4 eV per atom on average, and a compound carries its elements' errors in proportion.", "The states at the Fermi level are averaged over about 0.1 eV.", "A label such as Cr1 counts that element's sites, in the structure's order.", "Our list of phases has no other structure of this formula, so none was compared.", "r²SCAN puts the magnetic metals Cr, Fe and Co too low in energy beside many of their compounds, so one that has been made can seem unstable, most of all where that element is among its competing phases. In our tests, the formation energies of CoSb, Co₂P, Zr₂Co, HfCo₂, FeGe, FeSi and Cr₃Si lay about 0.1 to 0.2 eV per atom above measured ones, but those of Pt's alloys with Cr or Fe (CrPt₃, FePt, FePt₃ and Fe₃Pt) lay about as far below.", "r²SCAN can give a metal moments that are too large, or that the real one lacks, and can choose the wrong order.", "r²SCAN's large moments on Cr made several metals' volumes over 5% too large in our tests."], "structure": {"cell": {"a": 3.082, "c": 8.827}, "sites": [["Mo", "1a", 0, 0, 0], ["Cr", "1a", 0, 0, 0.3576], ["Cr", "1b", 0.5, 0.5, 0.5041], ["Mn", "1b", 0.5, 0.5, 0.8421], ["Al", "1a", 0, 0, 0.6786], ["Al", "1b", 0.5, 0.5, 0.1768]], "relaxed_in": "r²SCAN", "before_relaxation": {"source": "a calculated one, made by putting other elements into a structure from the Materials Project or the Crystallography Open Database and relaxing it with the learned potential PET-OMat", "space_group": "P4mm", "cell": {"a": 2.961, "c": 8.937}, "sites": [["Mo", "1a", 0, 0, 0], ["Cr", "1a", 0, 0, 0.3767], ["Cr", "1b", 0.5, 0.5, 0.503], ["Mn", "1b", 0.5, 0.5, 0.8466], ["Al", "1a", 0, 0, 0.6814], ["Al", "1b", 0.5, 0.5, 0.1972]]}}, "values": {"formation_energy_eV_per_atom": -0.121, "energy_above_hull_meV_per_atom": 96, "cohesive_energy_eV_per_atom": 3.96, "band_gap_eV": 0.0, "states_at_fermi_level_per_eV_per_atom": 0.46, "unenhanced_sommerfeld_coefficient_mJ_per_K2_per_mol_of_atoms": 1.08, "density_g_per_cm3": 6.12, "volume_Å3_per_atom": 13.97, "magnetic_order": "ferrimagnetic", "kind_of_order_is_decided_in_this_method": true, "net_moment_μB_per_formula_unit": 1.15, "dimensions_of_bonding": 3, "is_polar": true, "nearest_neighbours_Å": {"Cr–Cr": 2.53, "Mo–Mn": 2.59, "Mn–Al": 2.61, "Mo–Al": 2.68}, "neighbours": {"Mo": "4 Mn at 2.59 Å, 5 Al (4 at 2.68 and 1 at 2.84 Å), 4 Mo at 3.08 Å and 1 Cr at 3.16 Å", "Cr1": "4 Cr at 2.53 Å, 5 Al (4 at 2.70 and 1 at 2.83 Å) and 1 Mo at 3.16 Å [4 more Cr at 3.08 Å]", "Cr2": "4 Cr at 2.53 Å, 5 Al (4 at 2.67 and 1 at 2.89 Å) and 1 Mn at 2.98 Å", "Mn": "4 Mo at 2.59 Å, 5 Al (4 at 2.61 and 1 at 2.95 Å) and 1 Cr at 2.98 Å", "Al1": "4 Mn at 2.61 Å, 5 Cr (4 at 2.67 and 1 at 2.83 Å), 1 Mo at 2.84 Å and 4 Al at 3.08 Å", "Al2": "4 Mo at 2.68 Å, 5 Cr (4 at 2.70 and 1 at 2.89 Å), 1 Mn at 2.95 Å and 4 Al at 3.08 Å"}, "shortest_distances_of_other_pairs_Å": {"Mn–Mn": 3.08}, "lowest_mixture_of_other_formulas": [{"formula": "MnAl", "space_group": "P4/mmm", "share_of_atoms": 0.333, "formation_energy_eV_per_atom": -0.324, "structure_is_from": "the Materials Project"}, {"formula": "CrAl", "space_group": "Pm-3m", "share_of_atoms": 0.222, "formation_energy_eV_per_atom": -0.232, "structure_is_by_analogy": true}, {"formula": "Mo3Al", "space_group": "Pm-3n", "share_of_atoms": 0.222, "formation_energy_eV_per_atom": -0.257, "structure_is_from": "the Materials Project"}, {"formula": "Cr", "share_of_atoms": 0.222}], "energy_above_that_mixture_meV_per_atom": 96}, "notes_on_the_results": {"notes": ["The formation energy is relative to bcc Mo, antiferromagnetic bcc Cr, antiferromagnetic δ-Mn (lower in r²SCAN than its usual form) and fcc Al."]}, "run_times": {"relaxation_and_ground_state": ["r²SCAN single point, 31 runs: from 6 s (6 atoms, 486 k-points, light settings) to 7.3 min (12 atoms, 243 k-points, spin-polarised, light settings) on 4 vCPUs, summing to 36 min.", "r²SCAN single point, 7 runs (12 atoms, spin-polarised, light settings): from 7 s (243 k-points) to 5.5 min (400 k-points) on 16 vCPUs, summing to 11 min.", "r²SCAN relaxation, 5 runs: from 32 s (6 atoms, 432 k-points, 6 steps) to 7.0 min (12 atoms, 288 k-points, spin-polarised, 6 steps) on 4 vCPUs, summing to 17 min.", "r²SCAN relaxation (12 atoms, 288 k-points, spin-polarised, 6 steps): 94 s on one H100 GPU.", "r²SCAN relaxation, 2 runs (12 atoms, 216 k-points, spin-polarised): 85 s (5 steps) and 18 min (15 steps) on 16 vCPUs (AMD EPYC).", "r²SCAN relaxation, with its SCF unconverged (12 atoms, 288 k-points, spin-polarised, 1 step): 7.3 min on 4 vCPUs (Intel Xeon 6975P-C).", "r²SCAN relaxation, with its SCF unconverged (12 atoms, 216 k-points, spin-polarised, 8 steps): 79 s on one H100 GPU.", "r²SCAN single point with band energies (6 atoms, 1,014 k-points, bands at 247 k-points, spin-polarised): 19 s on 16 vCPUs (AMD EPYC).", "Together these used 12 vCPU-hours and 2.9 min of an H100."]}}